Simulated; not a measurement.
{"material": "NbC on H-terminated diamond(111)", "family": "contacts to diamond", "design": {"semiconductor": "diamond", "face": "(111)", "contact": "NbC", "termination": "H"}, "name": "NbC on H-terminated diamond(111)", "semiconductor": "diamond", "semiconductor_face": "(111)", "contact": "NbC", "contact_structure": "rock salt", "contact_space_group": "Fm-3m", "spin": "none, so any magnetic order is left out", "terminating_element": "H", "segregated_element": null, "method": "Periodic cells of alternating semiconductor and contact, each with two interfaces and its own orientation of the contact, which takes the strain. The learned potential PET-MAD chose each cell's endings and arrangement. Our DFT code then relaxed all but the semiconductor's middle in r²SCAN (PAW, 480 eV). A barrier joins r²SCAN's Fermi level to the bulk's HSE06 band edges through the electrostatic potential in that middle, with spin–orbit coupling in the valence edge. It and the interface energy are means of the cell's two interfaces. The interface energy is against the bulk semiconductor and the strained contact, whose strain energy is the learned potential's, at the chemical potentials given, which are in the middle of any range that is left free, and against the pure element for any added atoms. That with no reservoir has each cell at the potentials that favour it least, of those that the two crystals allow. A relaxation has settled once its forces are under 0.12 eV/Å and the next step promises under 0.03 eV, or once they are under 0.35 eV/Å and two steps have gained under 0.03 eV.", "check_against_measurements": {"summary": "This method failed its comparison with measurements on such contacts. Against published hole barriers of 38 contacts on bare or terminated diamond, it was 0.62 eV off (root mean square), and 0.31 eV too high on average. The difference between two contacts or terminations was 0.66 eV off, which ties with the 0.67 eV of predicting none. Compounds and interface energies are unchecked. That comparison came before terminated faces were made to keep their order, and a rerun of most of those cases was no better. The calculated gap is 5.30 eV, against a measured 5.47 (as quoted by Baumann and Nemanich, Journal of Applied Physics 83, 2072, 1998). So these values are this method's, and aren't known to be a real contact's.", "properties": {}}, "notes": ["with one cell, the barrier is that of the arrangement found, and another search could give a different one", "every interface is clean and at 0 K; the search lets the outer 3 to 4 Å of each crystal mix, which for a reactive metal can take up most or all of the contact, as that may be only 11 Å thick", "the search is short and can miss the lowest arrangement, and the barriers have no image lowering or band bending", "the k-mesh is shifted to leave out the zone's centre, so states at a band's very edge aren't sampled; a negative barrier means that the Fermi level lies in the band, and its size is rough", "VASP supplied the band edges' small steps from the k-mesh to the true extrema, and the spin–orbit shift", "each face has one terminating atom for each of its outer atoms, and the search favoured arrangements that keep that layer on it under the contact"], "electron_barrier_eV": 4.58, "hole_barrier_eV": 0.72, "hse06_band_gap_eV": 5.3, "interface_energy_J_per_m2": 0.39, "interface_energy_with_no_reservoir_J_per_m2": 0.39, "values_are": "means over the cells", "cells_without_a_result": 0, "barrier_standard_error_eV": 0.14, "barrier_standard_error_is": "from the 0.14 eV by which such a contact's cells usually scatter", "chemical_potentials_against_the_elements_eV": {"C": 0.0, "Nb": -1.39}, "cells": [{"contact_face": "(100)", "contact_strains_percent": [1.1, -2.7], "area_angstrom2": 49.4, "formula": "C210H18Nb30", "electron_barrier_eV": 4.58, "hole_barrier_eV": 0.72, "interface_energy_J_per_m2": 0.39, "k_mesh": [6, 2, 1], "largest_force_eV_per_angstrom": 0.267, "relaxation_settled": true, "thickest_mixed_layer_angstrom": 0.0, "contact_atoms": 60, "contact_atoms_over_3.6_angstrom_from_the_semiconductors": 60, "structure_from_the_learned_potential": {"lattice_angstrom": [[0.0, 4.361, 0.0], [-11.33, -2.18, 0.0], [-0.135, 0.14, 38.669]], "species": ["C", "C", "C", "C", "C", "Nb", "Nb", "Nb", "Nb", "Nb", "Nb", "Nb", "Nb", "Nb", "Nb", "C", "C", "C", "C", "C", "H", "H", "H", "H", "H", "H", "H", "H", "H", "C", "C", "C", "C", "C", "C", "C", "C", "C", "C", "C", "C", "C", "C", "C", "C", "C", "C", "C", "C", "C", "C", "C", "C", "C", "C", "C", "C", "C", "C", "C", "C", "C", "C", "C", "C", "C", "C", "C", "C", "C", "C", "C", "C", "C", "C", "C", "C", "C", "C", "C", "C", "C", "C", "C", "C", "C", "C", "C", "C", "C", "C", "C", "C", "C", "C", "C", "C", "C", "C", "C", "C", "C", "C", "C", "C", "C", "C", "C", "C", "C", "C", "C", "C", "C", "C", "C", "C", "C", "C", "C", "C", "C", "C", "C", "C", "C", "C", "C", "C", "C", "C", "C", "C", "C", "C", "C", "C", "C", "C", "C", "C", "C", "C", "C", "C", "C", "C", "C", "C", "C", "C", "C", "C", "C", "C", "C", "C", "C", "C", "C", "C", "C", "C", "C", "C", "C", "C", "C", "C", "C", "C", "C", "C", "C", "C", "C", "C", "C", "C", "C", "C", "C", "C", "C", "C", "C", "C", "C", "C", "C", "C", "C", "C", "C", "C", "C", "C", "C", "C", "C", "C", "C", "C", "C", "C", "C", "C", "C", "C", "H", "H", "H", "H", "H", "H", "H", "H", "H", "C", "C", "C", "C", "C", "Nb", "Nb", "Nb", "Nb", "Nb", "Nb", "Nb", "Nb", "Nb", "Nb", "C", "C", "C", "C", "C", "Nb", "Nb", "Nb", "Nb", "Nb", "C", "C", "C", "C", "C", "Nb", "Nb", "Nb", "Nb", "Nb", "C", "C", "C", "C", "C"], "cartesian_positions_angstrom": [[-4.26, 2.655, -16.889], [-1.994, 0.475, -16.889], [-6.526, 0.475, -16.889], [-8.792, 2.655, -16.891], [-11.058, 0.475, -16.889], [-4.26, 0.477, -16.973], [-6.526, 2.658, -16.974], [-1.994, 2.658, -16.973], [-8.792, 0.477, -16.974], [-11.058, -1.703, -16.974], [-6.528, 0.476, -14.83], [-4.261, 2.656, -14.831], [-1.996, 0.475, -14.831], [-8.794, 2.655, -14.833], [-11.06, 0.476, -14.831], [-6.527, 2.658, -14.592], [-11.057, -1.703, -14.592], [-4.259, 0.476, -14.589], [-1.994, 2.657, -14.589], [-8.792, 0.476, -14.593], [-11.336, -2.181, -11.606], [-7.555, -0.001, -11.607], [-1.258, 2.175, -11.605], [-8.815, 2.189, -11.608], [-6.297, 2.179, -11.607], [-5.035, 0.012, -11.607], [-3.779, 2.183, -11.605], [-10.073, 0.008, -11.609], [-2.524, 0.004, -11.61], [-0.002, 0.0, -10.505], [-7.558, 0.002, -10.504], [-8.82, 2.186, -10.503], [-1.262, 2.178, -10.503], [-6.298, 2.182, -10.507], [-5.039, -0.0, -10.506], [-10.076, 0.003, -10.506], [-2.522, -0.002, -10.506], [-3.783, 2.18, -10.501], [-1.263, 0.724, -10.02], [-8.817, 0.731, -10.024], [-10.078, -1.448, -10.018], [-5.039, 2.908, -10.017], [-6.296, 0.728, -10.02], [-11.334, 0.728, -10.019], [-7.558, -1.453, -10.021], [-2.523, 2.906, -10.021], [-3.78, 0.726, -10.021], [-5.041, 2.91, -8.478], [-8.818, 0.728, -8.48], [-1.257, 0.724, -8.477], [-10.071, -1.451, -8.479], [-0.004, 2.908, -8.478], [-6.302, 0.728, -8.478], [-2.521, 2.908, -8.478], [-7.556, 2.91, -8.478], [-3.779, 0.725, -8.475], [-0.0, 1.455, -7.965], [-5.041, 1.456, -7.966], [-10.076, 1.458, -7.966], [-8.815, -0.724, -7.964], [-2.517, 1.454, -7.965], [-7.56, 1.457, -7.964], [-3.782, 3.631, -7.964], [-1.263, 3.633, -7.962], [-6.298, -0.724, -7.963], [-5.04, 1.454, -6.422], [-8.813, -0.725, -6.423], [-11.331, -0.724, -6.422], [-2.522, 1.454, -6.42], [-10.071, 1.453, -6.424], [-3.779, -0.727, -6.422], [-1.261, 3.633, -6.42], [-7.555, 1.455, -6.421], [-6.298, -0.727, -6.422], [-2.52, -0.001, -5.906], [-10.071, 0.0, -5.908], [-5.039, -0.001, -5.911], [-3.781, 2.18, -5.908], [0.0, 0.001, -5.91], [-1.261, 2.179, -5.906], [-6.298, 2.182, -5.906], [-7.555, 0.002, -5.914], [-8.813, 2.183, -5.912], [-2.518, 0.0, -4.366], [-11.334, -2.177, -4.369], [-3.777, 2.179, -4.369], [-1.262, 2.179, -4.367], [-5.035, 0.003, -4.372], [-10.072, 0.001, -4.367], [-7.552, 0.004, -4.375], [-6.293, 2.178, -4.366], [-8.814, 2.181, -4.372], [-5.035, 2.91, -3.856], [-2.52, 2.908, -3.854], [-3.777, 0.727, -3.853], [-0.003, 2.909, -3.857], [-1.263, 0.727, -3.85], [-8.812, 0.727, -3.855], [-10.074, -1.453, -3.854], [-6.294, 0.726, -3.852], [-7.553, -1.452, -3.857], [-5.036, 2.907, -2.313], [-2.518, 2.907, -2.313], [-3.777, 0.727, -2.313], [0.0, 2.907, -2.313], [-1.259, 0.727, -2.313], [-8.812, 0.727, -2.313], [-10.071, -1.454, -2.313], [-6.294, 0.727, -2.313], [-7.553, -1.454, -2.313], [-3.777, -0.727, -1.799], [-1.259, 3.634, -1.799], [-2.518, 1.454, -1.799], [-10.071, 1.454, -1.799], [0.0, 1.454, -1.799], [-7.553, 1.454, -1.799], [-8.812, -0.727, -1.799], [-5.036, 1.454, -1.799], [-6.294, -0.727, -1.799], [-3.777, -0.727, -0.257], [-1.259, 3.634, -0.257], [-2.518, 1.454, -0.257], [-10.071, 1.454, -0.257], [0.0, 1.454, -0.257], [-7.553, 1.454, -0.257], [-8.812, -0.727, -0.257], [-5.036, 1.454, -0.257], [-6.294, -0.727, -0.257], [-2.518, 0.0, 0.257], [0.0, 4.361, 0.257], [-1.259, 2.18, 0.257], [-8.812, 2.18, 0.257], [-10.071, 0.0, 0.257], [-6.294, 2.18, 0.257], [-7.553, 0.0, 0.257], [-3.777, 2.18, 0.257], [-5.036, 0.0, 0.257], [-2.518, 0.0, 1.799], [0.0, 4.361, 1.799], [-1.259, 2.18, 1.799], [-8.812, 2.18, 1.799], [-10.071, 0.0, 1.799], [-6.294, 2.18, 1.799], [-7.553, 0.0, 1.799], [-3.777, 2.18, 1.799], [-5.036, 0.0, 1.799], [-1.259, 0.727, 2.313], [-10.071, -1.454, 2.313], [0.0, 2.907, 2.313], [-7.553, -1.454, 2.313], [-8.812, 0.727, 2.313], [-5.036, 2.907, 2.313], [-6.294, 0.727, 2.313], [-2.518, 2.907, 2.313], [-3.777, 0.727, 2.313], [-1.26, 0.725, 3.855], [-10.071, -1.456, 3.854], [-0.006, 2.908, 3.857], [-7.553, -1.454, 3.856], [-8.814, 0.727, 3.858], [-5.037, 2.908, 3.85], [-6.295, 0.728, 3.855], [-2.523, 2.906, 3.855], [-3.778, 0.727, 3.849], [-8.813, -0.73, 4.366], [-7.554, 1.454, 4.37], [-11.329, -0.73, 4.366], [-10.075, 1.455, 4.369], [-2.52, 1.451, 4.364], [-6.293, -0.727, 4.365], [-5.033, 1.456, 4.363], [-3.782, -0.725, 4.362], [-1.266, 3.633, 4.369], [-8.813, -0.73, 5.908], [-7.554, 1.456, 5.91], [-10.073, 1.452, 5.909], [-2.518, 1.454, 5.905], [-5.037, 1.457, 5.904], [-11.33, -0.728, 5.908], [-3.78, 3.639, 5.902], [-6.293, -0.725, 5.906], [-1.26, 3.637, 5.908], [-3.776, 2.185, 6.42], [-7.554, 0.0, 6.421], [-11.331, 2.179, 6.422], [-6.295, 2.182, 6.423], [-1.259, 2.183, 6.42], [-2.52, 0.0, 6.421], [-8.815, 2.177, 6.424], [-10.07, -0.0, 6.424], [-5.036, 0.004, 6.422], [-3.78, 2.182, 7.968], [-2.522, 0.001, 7.966], [-7.551, -0.0, 7.967], [-1.261, 2.181, 7.966], [0.001, -0.002, 7.967], [-6.294, 2.181, 7.966], [-5.034, 0.002, 7.961], [-8.81, 2.179, 7.974], [-10.069, 0.001, 7.968], [-3.779, 0.73, 8.45], [-8.81, 0.726, 8.452], [-2.521, 2.908, 8.45], [-10.071, -1.454, 8.452], [-5.038, 2.913, 8.447], [-7.551, 2.908, 8.452], [0.0, 2.905, 8.456], [-1.26, 0.724, 8.452], [-6.292, 0.728, 8.446], [-8.82, 0.733, 9.557], [-3.768, 0.732, 9.553], [-2.517, 2.898, 9.554], [-10.069, -1.461, 9.553], [-7.558, -1.449, 9.554], [-5.035, 2.912, 9.546], [-0.001, 2.914, 9.555], [-1.252, 0.726, 9.552], [-6.303, 0.74, 9.545], [-8.928, -1.561, 12.634], [-2.132, 0.619, 12.633], [-4.396, 2.8, 12.634], [-11.194, 0.618, 12.63], [-6.663, 0.619, 12.633], [-11.196, -1.56, 12.875], [-8.93, 0.621, 12.877], [-2.132, 2.801, 12.877], [-6.664, 2.801, 12.876], [-4.398, 0.621, 12.877], [-8.931, -1.561, 15.022], [-11.196, 0.619, 15.023], [-2.133, 0.62, 15.022], [-6.665, 0.619, 15.024], [-4.398, 2.8, 15.023], [-11.197, -1.562, 14.939], [-8.931, 0.618, 14.941], [-6.664, 2.798, 14.94], [-2.132, 2.798, 14.94], [-4.399, 0.618, 14.94], [-8.929, 0.621, 17.174], [-6.663, 2.801, 17.174], [-2.131, 2.801, 17.174], [-11.195, -1.56, 17.174], [-4.397, 0.621, 17.174], [-6.663, 0.619, 17.269], [-4.397, 2.799, 17.269], [-11.195, 0.619, 17.269], [-8.929, -1.562, 17.268], [-2.131, 0.619, 17.269], [-8.928, -1.561, 19.545], [-6.662, 0.619, 19.546], [-2.13, 0.619, 19.546], [-11.194, 0.619, 19.545], [-4.396, 2.8, 19.546], [-6.663, 2.797, 19.449], [-4.397, 0.616, 19.45], [-11.195, -1.564, 19.449], [-8.929, 0.616, 19.449], [-2.131, 2.797, 19.449]]}, "structure_relaxed_in_r2scan": {"lattice_angstrom": [[0.0, 4.361, 0.0], [-11.33, -2.18, 0.0], [-0.137, 0.162, 38.357]], "species": ["C", "C", "C", "C", "C", "Nb", "Nb", "Nb", "Nb", "Nb", "Nb", "Nb", "Nb", "Nb", "Nb", "C", "C", "C", "C", "C", "H", "H", "H", "H", "H", "H", "H", "H", "H", "C", "C", "C", "C", "C", "C", "C", "C", "C", "C", "C", "C", "C", "C", "C", "C", "C", "C", "C", "C", "C", "C", "C", "C", "C", "C", "C", "C", "C", "C", "C", "C", "C", "C", "C", "C", "C", "C", "C", "C", "C", "C", "C", "C", "C", "C", "C", "C", "C", "C", "C", "C", "C", "C", "C", "C", "C", "C", "C", "C", "C", "C", "C", "C", "C", "C", "C", "C", "C", "C", "C", "C", "C", "C", "C", "C", "C", "C", "C", "C", "C", "C", "C", "C", "C", "C", "C", "C", "C", "C", "C", "C", "C", "C", "C", "C", "C", "C", "C", "C", "C", "C", "C", "C", "C", "C", "C", "C", "C", "C", "C", "C", "C", "C", "C", "C", "C", "C", "C", "C", "C", "C", "C", "C", "C", "C", "C", "C", "C", "C", "C", "C", "C", "C", "C", "C", "C", "C", "C", "C", "C", "C", "C", "C", "C", "C", "C", "C", "C", "C", "C", "C", "C", "C", "C", "C", "C", "C", "C", "C", "C", "C", "C", "C", "C", "C", "C", "C", "C", "C", "C", "C", "C", "C", "C", "C", "C", "C", "C", "C", "H", "H", "H", "H", "H", "H", "H", "H", "H", "C", "C", "C", "C", "C", "Nb", "Nb", "Nb", "Nb", "Nb", "Nb", "Nb", "Nb", "Nb", "Nb", "C", "C", "C", "C", "C", "Nb", "Nb", "Nb", "Nb", "Nb", "C", "C", "C", "C", "C", "Nb", "Nb", "Nb", "Nb", "Nb", "C", "C", "C", "C", "C"], "cartesian_positions_angstrom": [[-4.261, 2.64, -16.756], [-1.995, 0.46, -16.756], [-6.527, 0.46, -16.756], [-8.792, 2.64, -16.756], [-11.058, 0.46, -16.756], [-4.261, 0.46, -16.812], [-6.526, 2.64, -16.812], [-1.994, 2.64, -16.812], [-8.792, 0.46, -16.812], [-11.059, -1.721, -16.812], [-6.527, 0.459, -14.673], [-4.26, 2.64, -14.672], [-1.996, 0.459, -14.672], [-8.793, 2.64, -14.672], [-11.058, 0.459, -14.673], [-6.526, 2.64, -14.495], [-11.058, -1.721, -14.495], [-4.26, 0.459, -14.495], [-1.995, 2.64, -14.495], [-8.792, 0.459, -14.495], [-11.326, -2.181, -11.625], [-7.553, -0.001, -11.629], [-1.256, 2.18, -11.623], [-8.81, 2.183, -11.625], [-6.293, 2.181, -11.626], [-5.034, 0.003, -11.626], [-3.777, 2.181, -11.621], [-10.066, 0.001, -11.623], [-2.517, -0.002, -11.627], [0.002, -0.0, -10.522], [-7.552, 0.001, -10.524], [-8.811, 2.184, -10.518], [-1.257, 2.178, -10.519], [-6.294, 2.179, -10.523], [-5.035, 0.001, -10.522], [-10.068, 0.001, -10.518], [-2.516, -0.001, -10.521], [-3.779, 2.18, -10.515], [-1.257, 0.724, -10.027], [-8.809, 0.73, -10.03], [-10.071, -1.453, -10.029], [-5.037, 2.909, -10.03], [-6.294, 0.726, -10.028], [-11.328, 0.727, -10.03], [-7.551, -1.452, -10.03], [-2.518, 2.906, -10.03], [-3.775, 0.725, -10.03], [-5.04, 2.908, -8.483], [-8.814, 0.729, -8.481], [-1.264, 0.726, -8.479], [-10.073, -1.45, -8.482], [-0.002, 2.906, -8.483], [-6.294, 0.728, -8.48], [-2.518, 2.908, -8.482], [-7.555, 2.907, -8.481], [-3.777, 0.724, -8.482], [-0.005, 1.453, -7.968], [-5.034, 1.455, -7.969], [-10.075, 1.456, -7.968], [-8.814, -0.725, -7.968], [-2.521, 1.455, -7.967], [-7.554, 1.454, -7.967], [-3.779, 3.631, -7.969], [-1.259, 3.633, -7.966], [-6.297, -0.725, -7.966], [-5.037, 1.454, -6.425], [-8.813, -0.725, -6.423], [-11.332, -0.725, -6.424], [-2.52, 1.455, -6.423], [-10.074, 1.454, -6.424], [-3.78, -0.727, -6.424], [-1.262, 3.634, -6.422], [-7.554, 1.456, -6.423], [-6.296, -0.726, -6.422], [-2.522, 0.001, -5.91], [-10.073, 0.001, -5.908], [-5.037, 0.001, -5.91], [-3.779, 2.18, -5.909], [-0.002, 0.001, -5.911], [-1.261, 2.18, -5.908], [-6.294, 2.181, -5.907], [-7.555, 0.002, -5.91], [-8.814, 2.181, -5.911], [-2.516, 0.0, -4.369], [-11.328, -2.179, -4.37], [-3.777, 2.182, -4.368], [-1.259, 2.181, -4.366], [-5.034, 0.002, -4.37], [-10.07, 0.002, -4.367], [-7.552, 0.001, -4.369], [-6.292, 2.18, -4.366], [-8.811, 2.182, -4.37], [-5.035, 2.91, -3.854], [-2.519, 2.908, -3.854], [-3.774, 0.727, -3.855], [0.0, 2.909, -3.855], [-1.257, 0.727, -3.854], [-8.811, 0.728, -3.855], [-10.069, -1.452, -3.855], [-6.293, 0.726, -3.854], [-7.551, -1.454, -3.854], [-5.036, 2.907, -2.313], [-2.518, 2.907, -2.313], [-3.777, 0.727, -2.313], [0.0, 2.907, -2.313], [-1.259, 0.727, -2.313], [-8.812, 0.727, -2.313], [-10.071, -1.454, -2.313], [-6.294, 0.727, -2.313], [-7.553, -1.454, -2.313], [-3.777, -0.727, -1.799], [-1.259, 3.634, -1.799], [-2.518, 1.454, -1.799], [-10.071, 1.454, -1.799], [0.0, 1.454, -1.799], [-7.553, 1.454, -1.799], [-8.812, -0.727, -1.799], [-5.036, 1.454, -1.799], [-6.294, -0.727, -1.799], [-3.777, -0.727, -0.257], [-1.259, 3.634, -0.257], [-2.518, 1.454, -0.257], [-10.071, 1.454, -0.257], [0.0, 1.454, -0.257], [-7.553, 1.454, -0.257], [-8.812, -0.727, -0.257], [-5.036, 1.454, -0.257], [-6.294, -0.727, -0.257], [-2.518, 0.0, 0.257], [0.0, 4.361, 0.257], [-1.259, 2.18, 0.257], [-8.812, 2.18, 0.257], [-10.071, 0.0, 0.257], [-6.294, 2.18, 0.257], [-7.553, 0.0, 0.257], [-3.777, 2.18, 0.257], [-5.036, 0.0, 0.257], [-2.518, 0.0, 1.799], [0.0, 4.361, 1.799], [-1.259, 2.18, 1.799], [-8.812, 2.18, 1.799], [-10.071, 0.0, 1.799], [-6.294, 2.18, 1.799], [-7.553, 0.0, 1.799], [-3.777, 2.18, 1.799], [-5.036, 0.0, 1.799], [-1.259, 0.727, 2.313], [-10.071, -1.454, 2.313], [0.0, 2.907, 2.313], [-7.553, -1.454, 2.313], [-8.812, 0.727, 2.313], [-5.036, 2.907, 2.313], [-6.294, 0.727, 2.313], [-2.518, 2.907, 2.313], [-3.777, 0.727, 2.313], [-1.262, 0.728, 3.856], [-10.072, -1.455, 3.858], [-0.004, 2.907, 3.857], [-7.554, -1.456, 3.858], [-8.814, 0.726, 3.857], [-5.035, 2.908, 3.853], [-6.294, 0.726, 3.854], [-2.522, 2.91, 3.854], [-3.776, 0.729, 3.852], [-8.813, -0.728, 4.373], [-7.553, 1.45, 4.373], [-11.331, -0.727, 4.372], [-10.074, 1.452, 4.375], [-2.52, 1.456, 4.371], [-6.294, -0.727, 4.37], [-5.035, 1.454, 4.372], [-3.78, -0.724, 4.371], [-1.263, 3.635, 4.371], [-8.813, -0.721, 5.916], [-7.552, 1.459, 5.915], [-10.075, 1.459, 5.918], [-2.519, 1.458, 5.913], [-5.037, 1.458, 5.915], [-11.33, -0.726, 5.916], [-3.779, 3.638, 5.914], [-6.294, -0.722, 5.913], [-1.262, 3.634, 5.914], [-3.777, 2.184, 6.426], [-7.552, 0.005, 6.428], [-11.336, 2.182, 6.43], [-6.294, 2.186, 6.428], [-1.26, 2.181, 6.427], [-2.519, 0.004, 6.426], [-8.812, 2.184, 6.426], [-10.073, 0.004, 6.429], [-5.036, 0.006, 6.429], [-3.777, 2.186, 7.974], [-2.516, 0.002, 7.975], [-7.551, 0.002, 7.978], [-1.261, 2.182, 7.976], [-0.002, 0.002, 7.978], [-6.293, 2.182, 7.976], [-5.038, 0.003, 7.975], [-8.814, 2.179, 7.977], [-10.072, -0.002, 7.978], [-3.777, 0.73, 8.458], [-8.813, 0.726, 8.464], [-2.518, 2.911, 8.469], [-10.072, -1.455, 8.467], [-5.036, 2.911, 8.467], [-7.554, 2.907, 8.462], [-0.001, 2.909, 8.464], [-1.259, 0.73, 8.471], [-6.294, 0.73, 8.474], [-8.817, 0.728, 9.57], [-3.772, 0.729, 9.564], [-2.517, 2.909, 9.575], [-10.069, -1.455, 9.571], [-7.559, -1.453, 9.568], [-5.037, 2.909, 9.57], [0.002, 2.911, 9.567], [-1.255, 0.73, 9.575], [-6.299, 0.732, 9.577], [-8.929, -1.559, 12.537], [-2.132, 0.622, 12.537], [-4.397, 2.802, 12.537], [-11.195, 0.622, 12.536], [-6.663, 0.622, 12.536], [-11.195, -1.558, 12.716], [-8.929, 0.622, 12.715], [-2.132, 2.802, 12.715], [-6.664, 2.802, 12.716], [-4.397, 0.622, 12.716], [-8.93, -1.559, 14.856], [-11.195, 0.622, 14.856], [-2.131, 0.622, 14.856], [-6.663, 0.622, 14.856], [-4.398, 2.802, 14.856], [-11.195, -1.559, 14.8], [-8.929, 0.622, 14.799], [-6.664, 2.802, 14.8], [-2.132, 2.802, 14.799], [-4.397, 0.622, 14.8], [-8.929, 0.622, 17.039], [-6.663, 2.802, 17.039], [-2.131, 2.802, 17.039], [-11.195, -1.558, 17.039], [-4.397, 0.622, 17.039], [-6.663, 0.622, 17.106], [-4.397, 2.802, 17.106], [-11.195, 0.622, 17.106], [-8.929, -1.558, 17.106], [-2.131, 0.622, 17.106], [-8.929, -1.559, 19.363], [-6.664, 0.622, 19.363], [-2.132, 0.622, 19.363], [-11.195, 0.622, 19.363], [-4.398, 2.802, 19.363], [-6.664, 2.802, 19.296], [-4.398, 0.622, 19.296], [-11.195, -1.559, 19.296], [-8.93, 0.622, 19.295], [-2.132, 2.802, 19.296]]}}], "run_times": ["structure search with the learned potential PET-MAD, 6 runs (146 to 282 atoms): 1,116 to 2,236 s each on 16 vCPUs (AMD EPYC, Intel Xeon).", "r²SCAN relaxation in our DFT code (258 atoms): 886 s on 16 vCPUs (Intel Xeon).", "r²SCAN single point in our DFT code (258 atoms): 537 s on 16 vCPUs (Intel Xeon)."]}